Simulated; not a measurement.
{"formula": "BaPt4Bi12", "space_group": "Im-3", "property": "relaxed structure and formation energy", "method": {"name": "r²SCAN+rVV10", "program": "dft"}, "notes": ["A learned potential took the relaxation's first steps, and DFT finished it. No distortion of lower symmetry was looked for, except any that an order of spins or orbitals brings, so the crystal may be unstable against one.", "The hull is built from a list of measured and predicted phases of these elements, in the same method. Most of those were relaxed by a learned potential and then loosely by DFT, which in a few left the potential's cell as it was.", "In our tests the cohesive energies of 22 transition metals missed by 0.4 eV per atom on average, and a compound carries its elements' errors in proportion.", "Without spin–orbit coupling, which lowers free atoms of Tl, Pb, Bi and Po, the cohesive energy is too high.", "The states at the Fermi level are averaged over about 0.1 eV.", "The formation energy is relative to bcc Ba, fcc Pt and rhombohedral Bi.", "Our list of phases has no other structure of this formula, so none was compared."], "structure": {"cell": {"a": 9.948}, "sites": [["Ba", "2a", 0, 0, 0], ["Pt", "8c", 0.25, 0.25, 0.25], ["Bi", "24g", 0, 0.1597, 0.3403]], "relaxed_in": "r²SCAN+rVV10", "before_relaxation": {"source": "a calculated one from the Alexandria database", "space_group": "Im-3", "cell": {"a": 10.077}, "sites": [["Ba", "2a", 0, 0, 0], ["Pt", "8c", 0.25, 0.25, 0.25], ["Bi", "24g", 0, 0.1604, 0.3405]]}}, "values": {"formation_energy_eV_per_atom": -0.305, "energy_above_hull_meV_per_atom": 33, "cohesive_energy_eV_per_atom": 3.67, "band_gap_eV": 0.0, "states_at_fermi_level_per_eV_per_atom": 0.52, "unenhanced_sommerfeld_coefficient_mJ_per_K2_per_mol_of_atoms": 1.23, "density_g_per_cm3": 11.55, "volume_Å3_per_atom": 28.96, "magnetic_order": "none", "formation_energy_with_spin_orbit_eV_per_atom": -0.233, "band_gap_with_spin_orbit_eV": 0.0, "states_at_fermi_level_with_spin_orbit_per_eV_per_atom": 0.55, "dimensions_of_bonding": 3, "is_polar": false, "nearest_neighbours_Å": {"Pt–Bi": 2.79, "Ba–Bi": 3.74}, "neighbours": {"Ba": "12 Bi at 3.74 Å [distorted icosahedron]", "Pt": "6 Bi at 2.79 Å [octahedron, angles 84 to 96°]", "Bi": "2 Pt at 2.79 Å (126° apart), 2 Bi at 3.18 Å and 1 Ba at 3.74 Å"}, "lowest_mixture_of_other_formulas": [{"formula": "PtBi2", "space_group": "Pbca", "share_of_atoms": 0.706, "formation_energy_eV_per_atom": -0.274, "structure_is_from": "the Materials Project"}, {"formula": "BaBi2", "space_group": "P2_1/m", "share_of_atoms": 0.176, "formation_energy_eV_per_atom": -0.817, "structure_is_by_analogy": true}, {"formula": "Bi", "share_of_atoms": 0.118}], "energy_above_that_mixture_meV_per_atom": 33}, "notes_on_the_results": {"notes": ["The values with spin–orbit coupling rest on a further run, with no atom moved. All the others leave it out. In our tests on four compounds of Pb, formation energies lay 0.12 eV per atom below measured enthalpies on average without the coupling, and 0.03 below with it. The coupling's change in the states at the Fermi level is only rough, above all near a band's edge, since its tetrahedra aren't corrected for the bands' curvature.", "The relaxed crystal is itself among the listed phases, one from Alexandria.", "No lower state came from starting with parallel or opposed spins."], "on_the_method": {"known_error": "On compounds with a large volume per atom in our tests, it missed measured formation enthalpies by 0.06 eV per atom and volumes by 1.7% on average. Its competing phases and elements may have used any of our builds. Put on one zero, their energies agreed within 0.13 meV per atom in nine of ten, but about one magnetic run in fifty ended in another state."}}, "run_times": {"relaxation_and_ground_state": ["The learned potential PET-MAD, first guess at the structure, which DFT may not use (17 atoms): 15 s on 4 vCPUs (AMD EPYC).", "r²SCAN+rVV10 single point, 2 runs (17 atoms): 10 s (3×3×3 k-mesh, spin-polarised) and 13 s (4×4×4 k-mesh, light settings) on 4 vCPUs (AMD EPYC).", "r²SCAN+rVV10 single point, 6 runs: from 9 s (17 atoms, 6×6×6 k-mesh) to 19 s (34 atoms, 32 k-points, spin-polarised, light settings) on 16 vCPUs, summing to 73 s.", "r²SCAN+rVV10 relaxation (17 atoms, 5×5×5 k-mesh, 5 steps): 13 s on 16 vCPUs (AMD EPYC).", "r²SCAN+rVV10 single point with band energies (17 atoms, 5×5×5 k-mesh, bands at 35 k-points): 11 s on 16 vCPUs (AMD EPYC).", "r²SCAN+rVV10 single point with density of states (17 atoms, 32 k-points, 256-point k-mesh for the density of states): 11 s on 16 vCPUs (AMD EPYC).", "r²SCAN+rVV10+SOC single point with density of states (17 atoms, 32 k-points, 256-point k-mesh for the density of states): 26 s on 16 vCPUs (AMD EPYC).", "Together these used 38 vCPU-minutes."]}}